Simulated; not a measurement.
{"material": "amorphous Ta₅₅Al₄₅ oxide", "nominal_atomic_percent": {"Al": 14.75, "O": 67.21, "Ta": 18.03}, "how_its_cells_were_made": "The learned potential PET-MAD-S 1.6 cooled 6 melts of about 98 atoms (starting temperature 3800 to 4400 K) at 85 to 96 K/ps, with its pressure corrected to DFT's, to 45% of their starting temperature, and then to 300 K in a few ps. VASP, in r²SCAN+rVV10 without spin, then relaxed each glass's atoms and volume at 0 K. Springs kept the hot anions from pairing. So fast a quench leaves more disorder than a real glass has, and the composition may really crystallise or unmix.", "cell": "Number 4 of 6. One cell's values scatter about the glass's.", "atoms_in_the_cell": {"Al": 15, "O": 65, "Ta": 17}, "structure": {"method": "A learned potential's quench, last relaxed in r²SCAN+rVV10 by our DFT code.", "cubic_cell_side_angstrom": 10.893, "positions_angstrom": {"Al": [[2.77, 8.49, 6.22], [1.56, 9.28, 3.22], [1.78, 0.09, 0.98], [7.88, 0.12, 7.42], [3.16, 2.99, 2.93], [10.53, 5.51, 10.2], [6.79, 2.48, 9.53], [3.23, 2.85, 6.1], [9.39, 10.7, 10.5], [0.08, 9.01, 8.87], [10.39, 6.31, 6.89], [7.48, 1.49, 3.6], [4.71, 5.52, 1.42], [5.65, 7.09, 9.72], [8.59, 7.8, 10.87]], "O": [[8.81, 5.01, 2.13], [0.66, 10.68, 2.53], [1.2, 7.75, 2.47], [9.95, 7.24, 5.35], [1.62, 8.44, 9.51], [4.5, 1.7, 5.84], [0.56, 5.19, 6.0], [1.16, 6.13, 0.1], [4.4, 7.99, 5.92], [1.06, 5.02, 3.14], [3.01, 3.8, 4.61], [5.23, 10.0, 9.09], [6.92, 8.13, 10.31], [7.47, 2.64, 2.33], [0.27, 10.52, 7.99], [10.28, 2.92, 4.57], [10.75, 8.05, 7.43], [6.96, 7.51, 6.4], [5.07, 2.96, 9.88], [10.22, 2.23, 1.88], [5.82, 6.16, 8.23], [3.96, 7.68, 9.53], [7.82, 5.78, 4.75], [0.13, 0.35, 5.28], [8.9, 9.84, 6.43], [5.43, 9.83, 1.09], [8.25, 10.15, 0.92], [9.79, 9.14, 3.75], [6.09, 4.33, 5.71], [8.45, 7.8, 1.81], [7.64, 3.64, 10.58], [2.37, 7.03, 7.19], [0.35, 5.83, 8.6], [9.24, 1.45, 7.23], [7.25, 1.91, 5.24], [9.27, 1.63, 10.54], [7.1, 8.36, 3.82], [1.6, 2.24, 3.39], [0.25, 0.09, 10.83], [3.41, 4.4, 1.89], [9.8, 8.91, 10.16], [6.67, 10.87, 3.12], [4.29, 1.63, 2.74], [4.65, 9.78, 4.21], [6.44, 10.27, 6.49], [8.96, 0.54, 3.43], [3.04, 5.05, 9.32], [8.09, 10.47, 9.16], [1.84, 1.87, 0.77], [8.86, 5.51, 7.29], [6.55, 1.14, 10.71], [0.7, 2.16, 8.79], [2.87, 9.81, 7.41], [10.5, 3.92, 10.89], [6.66, 3.88, 8.05], [6.74, 1.49, 7.99], [6.1, 5.8, 2.46], [2.86, 10.64, 10.49], [1.5, 2.53, 6.26], [1.56, 8.93, 4.99], [4.11, 3.67, 7.35], [9.05, 6.25, 10.41], [5.31, 5.62, 10.66], [2.89, 10.03, 2.2], [3.61, 6.88, 1.63]], "Ta": [[0.3, 2.12, 10.61], [8.7, 3.35, 1.14], [8.25, 9.6, 2.81], [4.84, 4.46, 8.93], [6.04, 2.57, 6.48], [1.91, 6.17, 1.84], [6.52, 10.26, 10.45], [2.09, 6.59, 8.93], [7.75, 6.3, 3.02], [0.96, 3.96, 4.73], [10.8, 1.33, 3.49], [5.98, 8.84, 5.48], [0.13, 1.24, 7.11], [10.34, 9.01, 5.66], [4.68, 10.7, 2.63], [3.39, 9.52, 9.17], [7.13, 5.63, 6.7]]}}, "density": {"method": "The volume that VASP's r²SCAN+rVV10 gave after the learned potential's quench.", "known_error": "It was 4% from the measured density (root mean square) in 45 oxide glasses and dense films.", "g_per_cm3": 5.81}, "thermal_conductivity": {"method": "Calculated by the harmonic theory of Allen and Feldman, in r²SCAN+rVV10 without spin, by our plane-wave PAW DFT code. That relaxed the cell's atoms again at its volume, to 0.003 eV/Å, and found its force constants by perturbation theory, at 500 eV and Γ. They were interpolated to 4×4×4 wavevectors, with the long-ranged forces of the Born charges. A mode's diffusivity sums its couplings to the others by the heat flux, and we gave that sum's delta function a Gaussian's standard deviation of 1.3 meV, which is four spacings of the lower half of the modes. The modes have Bose–Einstein statistics, and the structure is frozen at every temperature. Anharmonicity, the long free paths of sound waves, any electrons' heat and a film's interfaces are left out.", "known_error": "It usually reads low, and it failed its check on films. For about 55 bulk oxide glasses at room temperature, it gave a median 0.8 of the measured value, and 0.65 to 1.1 for eight in ten. About a quarter of those were measured as diffusivities, which we multiplied by our own heat capacities. For 19 oxide and nitride films the median was 0.8 too, but that range was 0.5 to 1.6, and it predicted the changes between one laboratory's films no better than assuming none. In–Zn and In–Ga–Zn oxides read 0.45 to 0.75, and no oxide of Hf or Zr could be checked. Other temperatures are nearly unchecked, and the cold values can be much lower still, as Si₃N₄'s was at 100 K.", "at_300_k_w_per_m_k": 0.699, "along_x_y_and_z_at_300_k_w_per_m_k": [0.656, 0.688, 0.753], "by_temperature_w_per_m_k": {"100 K": 0.335, "150 K": 0.468, "200 K": 0.568, "250 K": 0.643, "300 K": 0.699, "400 K": 0.775, "500 K": 0.82, "600 K": 0.849}}, "dielectric_response": {"method": "Perturbation theory in r²SCAN+rVV10 by our DFT code, on a shifted 2×2×2 mesh, with the ions' part from the harmonic modes at Γ. One soft mode can dominate that part in a cell.", "known_error": "These weren't themselves checked against measurements. In 356 oxide cells both constants were a median 2% above those of a method in VASP, whose static constant erred by about 25% against measured oxides. That one was 1.6 to 1.8 times too high for five of nine films with much La or Zr, and only 0.4 to 0.6 of the four highest measured constants, those of Nb₂O₅, SrTa₂O₆, LaLuO₃ and a bismuth borate.", "electronic_dielectric_constant": 3.44, "static_dielectric_constant": 11.6, "mean_born_charges_e": {"Al": 3.1, "O": -2.1, "Ta": 5.28}}, "run_times": ["r²SCAN+rVV10 relaxation, perturbation theory with a field and Allen–Feldman sums in our DFT code (97 atoms): 451 s on 16 vCPUs (AMD EPYC)."]}